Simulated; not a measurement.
{"formula": "Na3Fe2SbO6", "space_group": "C2/m", "property": "altermagnetism and spin splitting", "method": {"name": "r²SCAN+U (U = 2.5 eV on Fe)", "program": "dft", "known_error": "Its classing of a given order agreed with a second analysis for all 137 antiferromagnets in our tests, so it is as sure as the calculated order and structure."}, "notes": ["In the calculated order, spins are opposed in all of the Fe–Fe pairs at 3.13 Å and in none at 3.15 Å. The real crystal's pattern can be another.", "The values leave out spin–orbit coupling.", "The remaining notes are on the crystal's structure and ground state.", "In our tests on oxides, the gap in r²SCAN with a U missed measured ones by 0.5 eV on average, and was about as often too wide as too narrow.", "r²SCAN+U can choose the wrong magnetic order, or give one to a crystal that really has none."], "structure": {"cell": {"a": 5.47, "b": 9.384, "c": 5.651, "beta": 109.55}, "sites": [["Na", "2a", 0, 0, 0], ["Na", "4g", 0, 0.3253, 0], ["Fe", "4h", 0, 0.1669, 0.5], ["Sb", "2d", 0, 0.5, 0.5], ["O", "4i", 0.2558, 0, 0.6999], ["O", "8j", 0.2205, 0.3445, 0.7096]], "relaxed_in": "r²SCAN+U (U = 2.5 eV on Fe)", "starting_structure": "a measured one from the Crystallography Open Database"}, "values": {"is_altermagnet": false, "largest_spin_moment_within_a_sphere_μB": 3.49}, "ground_state": {"method": "r²SCAN+U", "program": "dft", "energy_above_hull_meV_per_atom": 0, "magnetic_order": "antiferromagnetic"}, "notes_on_the_results": {"notes": ["It isn't an altermagnet, since a translation takes one spin's atoms to the other's, which makes the two spins' bands the same at every k-point. None of the orders that were searched is one."]}}